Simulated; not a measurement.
{"formula": "V5W2Cr", "space_group": "I4/mmm", "property": "relaxed structure and formation energy", "method": {"name": "r²SCAN", "program": "dft", "known_error": "On magnetic metals in our tests, it missed measured formation enthalpies by 0.08 eV per atom and volumes by 2% on average. Its competing phases and elements may have used any of our builds. Put on one zero, their energies agreed within 0.13 meV per atom in nine of ten, but about one magnetic run in fifty ended in another state."}, "notes": ["A learned potential took the relaxation's first steps, and DFT finished it. No distortion of lower symmetry was looked for, except any that an order of spins or orbitals brings, so the crystal may be unstable against one.", "The values with spin–orbit coupling rest on a further run, with no atom moved and the spins started along c. All the others leave it out.", "The hull is built from a list of measured and predicted phases of these elements, in the same method. Most of those were relaxed by a learned potential and then loosely by DFT, which in a few left the potential's cell as it was.", "In our tests the cohesive energies of 22 transition metals missed by 0.4 eV per atom on average, and a compound carries its elements' errors in proportion.", "The states at the Fermi level are averaged over about 0.1 eV.", "A label such as V1 counts that element's sites, in the structure's order.", "The formation energy is relative to bcc V, bcc W and antiferromagnetic bcc Cr.", "Our list of phases has no other structure of this formula, so none was compared.", "r²SCAN puts the magnetic metals Cr, Fe and Co too low in energy beside many of their compounds, so one that has been made can seem unstable, most of all where that element is among its competing phases. In our tests, the formation energies of CoSb, Co₂P, Zr₂Co, HfCo₂, FeGe, FeSi and Cr₃Si lay about 0.1 to 0.2 eV per atom above measured ones, but those of Pt's alloys with Cr or Fe (CrPt₃, FePt, FePt₃ and Fe₃Pt) lay about as far below.", "r²SCAN can give a metal moments that are too large, or that the real one lacks, and can choose the wrong order."], "values": {"formation_energy_eV_per_atom": -0.008, "energy_above_hull_meV_per_atom": 39, "cohesive_energy_eV_per_atom": 5.36, "band_gap_eV": 0.0, "states_at_fermi_level_per_eV_per_atom": 1.02, "unenhanced_sommerfeld_coefficient_mJ_per_K2_per_mol_of_atoms": 2.41, "density_g_per_cm3": 10.22, "volume_Å3_per_atom": 13.7, "magnetic_order": "antiferromagnetic", "kind_of_order_is_decided_in_this_method": true, "net_moment_μB_per_formula_unit": 0.0, "formation_energy_with_spin_orbit_eV_per_atom": -0.003, "band_gap_with_spin_orbit_eV": 0.0, "states_at_fermi_level_with_spin_orbit_per_eV_per_atom": 1.02, "dimensions_of_bonding": 3, "is_polar": false, "nearest_neighbours_Å": {"V–Cr": 2.58, "V–V": 2.58, "V–W": 2.63}, "neighbours": {"V1": "8 V at 2.58 Å, 2 W at 2.98 Å and 4 Cr at 3.03 Å", "V2": "8 V (2 at 2.58 and 6 at 2.90 to 3.09 Å), 2 Cr at 2.58 Å and 4 W (2 at 2.63 and 2 at 2.65 Å)", "W": "9 V (4 at 2.63, 4 at 2.65 and 1 at 2.98 Å), 1 Cr at 3.00 Å and 4 W at 3.03 Å", "Cr": "12 V (8 at 2.58 and 4 at 3.03 Å) and 2 W at 3.00 Å"}, "lowest_mixture_of_other_formulas": [{"formula": "V2W", "space_group": "P-3m1", "share_of_atoms": 0.696, "formation_energy_eV_per_atom": -0.06, "structure_is_from": "Alexandria"}, {"formula": "V9W", "space_group": "P2_1/m", "share_of_atoms": 0.179, "formation_energy_eV_per_atom": -0.027, "structure_is_by_analogy": true}, {"formula": "Cr", "share_of_atoms": 0.125}], "energy_above_that_mixture_meV_per_atom": 39}, "structure": {"cell": {"a": 4.279, "c": 11.965}, "sites": [["V", "2a", 0, 0, 0], ["V", "8g", 0, 0.5, 0.121], ["W", "4e", 0, 0, 0.249], ["Cr", "2b", 0, 0, 0.5]], "relaxed_in": "r²SCAN", "before_relaxation": {"source": "a calculated one from the Alexandria database", "space_group": "I4/mmm", "cell": {"a": 4.282, "c": 12.088}, "sites": [["V", "2a", 0, 0, 0], ["V", "8g", 0, 0.5, 0.1205], ["W", "4e", 0, 0, 0.2491], ["Cr", "2b", 0, 0, 0.5]]}}, "run_times": {"relaxation_and_ground_state": ["The learned potential PET-OMat, first guess at the structure, which DFT may not use (8 atoms): 11 s on 4 vCPUs (AMD EPYC).", "r²SCAN single point, 7 runs (spin-polarised): from 64 s (8 atoms, 256 k-points, light settings) to 14 min (16 atoms, 128 k-points, light settings) on 4 vCPUs (Intel Xeon), summing to 57 min.", "r²SCAN single point, 4 runs (16 atoms, 128 k-points, spin-polarised, light settings): 77 s to 2.2 min each on 16 vCPUs, summing to 7.3 min.", "r²SCAN relaxation, 6 runs: from 7 s (8 atoms, 864 k-points, 5 steps) to 42 s (8 atoms, 864 k-points, spin-polarised, 5 steps) on 16 vCPUs, summing to 2.3 min.", "r²SCAN relaxation (8 atoms, 400 k-points, 6 steps): 21 s on 4 vCPUs (Intel Xeon).", "r²SCAN single point, 28 runs: from 11 s (8 atoms, 256 k-points, light settings) to 63 s (16 atoms, 128 k-points, spin-polarised, light settings) on 4 vCPUs (Intel Xeon), summing to 15 min.", "r²SCAN single point, 2 runs (16 atoms, spin-polarised): 17 s (432 k-points) and 43 s (128 k-points, light settings) on 16 vCPUs.", "r²SCAN single point with band energies (16 atoms, 432 k-points, bands at 121 k-points, spin-polarised): 43 s on 16 vCPUs (Intel Xeon).", "r²SCAN single point with density of states (16 atoms, 147 k-points, 1,176-point k-mesh for the density of states, spin-polarised): 20 s on 16 vCPUs (AMD EPYC).", "r²SCAN+SOC single point with density of states (16 atoms, 147 k-points, 1,176-point k-mesh for the density of states): 65 s on 16 vCPUs (AMD EPYC).", "Together these used 8.2 vCPU-hours."]}}